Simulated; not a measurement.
{"title": "In in place of Ge, by its depth in Cl-covered Ge(001)-2×1", "sort": "surface segregation", "process": "epitaxy on Ge from the vapour, or its doping, pretreatment or contamination", "equation": "In (deep) + Ge (shallow) → In (shallow) + Ge (deep)", "surface": "Cl-covered Ge(001)-2×1: rows of dimers, four to a cell. Each dangling bond bears Cl.", "series": [{"series": "surface segregation, as the dopant changes (crystal: Ge; face: (001)-2×1; cover: Cl; in a cell of four dimers)", "what_changes": "the dopant", "here": "In"}, {"series": "surface segregation, as the crystal changes (dopant: In; face: (001)-2×1; cover: Cl)", "what_changes": "the crystal", "here": "Ge, in a cell of four dimers"}, {"series": "surface segregation, as the cover changes (dopant: In; crystal: Ge; face: (001)-2×1; in a cell of four dimers)", "what_changes": "the cover", "here": "Cl"}, {"series": "surface segregation, as the face changes (dopant: In; crystal: Ge; cover: Cl)", "what_changes": "the face", "here": "(001)-2×1, in a cell of four dimers"}], "method": {"slab": "The slab has 14 atomic layers, and was built at the bulk's r²SCAN+rVV10 lattice constants. Its lowest two layers are held, as is the underside's ending of H. The top's reconstruction and cover were chosen, and weren't tested against others. The dopant was relaxed from the lattice's sites. No other form, such as an interstitial, was searched for. For this record DFT relaxed all but the 32 held atoms of the slab's 136 (InGe₁₁₁H₁₆Cl₈), in a periodic cell of 11.31 by 11.31 Å at 90° (1.28 nm²) that is 35 Å high.", "dft": "Plane-wave PAW DFT in our DFT code, with a cutoff of 510 eV (around which the plane waves fade out), a 2×2 mesh of k-points shifted from Γ by 0.5 and 0.5 of a step, Gaussian smearing of 0.02 eV and a dipole correction. Each gas is one molecule in a box, at the same cutoff. Structures were converged on r²SCAN+rVV10's own forces, to 0.03 eV/Å unless a doubt says otherwise, by our optimiser, in which a learned potential only chooses the next point. Each energy is then a single point with a search for lower electronic states, magnetic ones included. The values in HSE06-D3(BJ), rev-vdW-DF2 and RPBE are such single points on r²SCAN+rVV10's structures, and not those methods' own minima or saddles. RPBE has no dispersion term, so can put a state that dispersion binds, as it does a large adsorbed molecule, far too high.", "search": "Each slab was relaxed by DFT from the built lattice, with no search for rebuilt forms, so a lower form may exist."}, "known_errors": ["This sort of step missed our check against measurements. Against 6 measured segregation enthalpies on Si(001) and Ge(001), r²SCAN+rVV10 was off by 0.29 eV on average (53% of their mean size), and too low in 4. On the same structures the error was 0.30 eV (53%) in HSE06-D3(BJ), 0.26 eV (47%) in rev-vdW-DF2, 0.28 eV (51%) in RPBE. Of 9 differences over 0.3 eV between those cases, r²SCAN+rVV10 had the right sign in 8, and was off by 0.39 eV (72%) on average. The references are all one laboratory's, from growth that may not have reached equilibrium, and no compound was checked.", "On our structures, mostly of non-metals, VASP's single points repeated 133 of r²SCAN+rVV10's barriers to 0.008 eV on average (1% of their mean size), and 159 reaction energies to 0.012 eV (1%). A finer k-mesh moved such values by under 0.01 eV on average (under 1%), and by 0.17 eV at most.", "Segregation energies can depend more on the k-mesh than that average, where the dopant gives a carrier. A dopant can also give its carrier to the surface's own states, and its energy then needn't have levelled off by the deep reference's layer.", "Energies are electronic ones, extrapolated to no smearing, with no zero-point, thermal or entropy terms and no spin–orbit coupling. They hold for this slab and coverage, and the slab's size wasn't varied for this case."], "values": [{"quantity": "segregation energy to the top atomic layer", "definition": "The neutral slab's energy with the In atom there, less that with it in the ninth atomic layer, so it's negative where the shallower site is favoured. There is one In atom to 128 Å² of the face, so neither state is the dilute bulk's. In a covered site the In atom starts bonded to that site's Cl.", "eV": {"r²SCAN+rVV10": -0.57, "HSE06-D3(BJ)": -0.53, "rev-vdW-DF2": -0.55, "RPBE": -0.59}, "agreement": "The slab's 3 methods with dispersion agree on the sign, and span 0.04 eV, or 7% of r²SCAN+rVV10's value. RPBE, without dispersion, has the same sign as r²SCAN+rVV10."}, {"quantity": "segregation energy to the second atomic layer", "definition": "As for the value before, at this site.", "eV": {"r²SCAN+rVV10": -0.07, "HSE06-D3(BJ)": -0.06, "rev-vdW-DF2": -0.07, "RPBE": -0.05}, "agreement": "The slab's 3 methods with dispersion agree on the sign, and span 0.01 eV. RPBE, without dispersion, has the same sign as r²SCAN+rVV10."}, {"quantity": "segregation energy to the third atomic layer (between the dimer rows)", "definition": "As for the value before, at this site.", "eV": {"r²SCAN+rVV10": -0.32, "HSE06-D3(BJ)": -0.32, "rev-vdW-DF2": -0.27, "RPBE": -0.28}, "agreement": "The slab's 3 methods with dispersion agree on the sign, and span 0.05 eV, or 16% of r²SCAN+rVV10's value. RPBE, without dispersion, has the same sign as r²SCAN+rVV10."}, {"quantity": "segregation energy to the third atomic layer (under a dimer row)", "definition": "As for the value before, at this site.", "eV": {"r²SCAN+rVV10": 0.19, "HSE06-D3(BJ)": 0.21, "rev-vdW-DF2": 0.16, "RPBE": 0.17}, "agreement": "The slab's 3 methods with dispersion agree on the sign, and span 0.05 eV, or 26% of r²SCAN+rVV10's value. RPBE, without dispersion, has the same sign as r²SCAN+rVV10."}, {"quantity": "segregation energy to the fourth atomic layer (between the dimer rows)", "definition": "As for the value before, at this site.", "eV": {"r²SCAN+rVV10": -0.18, "HSE06-D3(BJ)": -0.18, "rev-vdW-DF2": -0.16, "RPBE": -0.17}, "agreement": "The slab's 3 methods with dispersion agree on the sign, and span 0.02 eV, or 11% of r²SCAN+rVV10's value. RPBE, without dispersion, has the same sign as r²SCAN+rVV10."}, {"quantity": "segregation energy to the fourth atomic layer (under a dimer row)", "definition": "As for the value before, at this site.", "eV": {"r²SCAN+rVV10": 0.18, "HSE06-D3(BJ)": 0.19, "rev-vdW-DF2": 0.15, "RPBE": 0.14}, "agreement": "The slab's 3 methods with dispersion agree on the sign, and span 0.04 eV, or 22% of r²SCAN+rVV10's value. RPBE, without dispersion, has the same sign as r²SCAN+rVV10."}, {"quantity": "segregation energy to the sixth atomic layer", "definition": "As for the value before, at this site.", "eV": {"r²SCAN+rVV10": -0.02, "HSE06-D3(BJ)": -0.02, "rev-vdW-DF2": -0.02, "RPBE": -0.02}, "agreement": "The slab's 3 methods with dispersion agree on the sign, and span 0.00 eV."}, {"quantity": "segregation energy to the top atomic layer, with that site's Cl gone to the gas as ½ Cl₂", "definition": "The energy of the slab with a bare In atom in its top layer and of half a Cl₂ molecule, less that of the wholly covered slab with the In atom in the ninth atomic layer.", "eV": {"r²SCAN+rVV10": 1.35, "HSE06-D3(BJ)": 1.12, "rev-vdW-DF2": 1.36, "RPBE": 1.13}, "agreement": "The slab's 3 methods with dispersion agree on the sign, and span 0.24 eV, or 18% of r²SCAN+rVV10's value. RPBE, without dispersion, has the same sign as r²SCAN+rVV10."}], "notes": ["In HSE06-D3(BJ) the total moment of 8 of the states doesn't fit the number of electrons, since levels are partly filled over the k-points. A state with a gap may lie lower in that method."], "states": {"about": "All of these are r²SCAN+rVV10's, unless a key names another method. An atom's number is its place in the cell, and a bonded neighbour is any atom within about 1.3 times the sum of the covalent radii, which at a saddle can be a mere contact. Bader's charges are left out where their basins were doubtful, and on a slab with covalent bonds between like atoms, where their signs can mislead. Löwdin's are on another scale, and are too positive by the electrons that their orbitals miss, as their mean shows. A slab's gap and edges are those of the whole thin slab at its k-points, surface states and underside included, so they aren't the material's own. Those points omit Γ, so they can overstate even the slab's gap, and serve only to compare states. Where a molecule has no bound empty level, its LUMO is a state of its box. The dipole is the whole cell's, and is positive where its positive end is on top.", "each": [{"state": "In in the top atomic layer", "formula": "InGe₁₁₁H₁₆Cl₈", "forms_relaxed_by_dft": 1, "bonded_neighbours_Å": {"In6": "Cl135 2.33, Ge13 2.67, Ge12 2.67, Ge8 2.69"}, "loewdin_charges_e": {"In6": 0.41, "mean of all atoms": 0.03}, "gap_eV": {"r²SCAN+rVV10": 0.0, "HSE06-D3(BJ)": 0.0}, "dipole_e_Å": -1.29, "positions_Å": "In6 6.16 6.16 25.71; Ge8 8.05 8.05 25.39; Ge12 7.10 4.31 24.02; Ge13 4.31 7.10 24.02; Cl135 5.54 5.54 27.87"}, {"state": "In in the second atomic layer", "formula": "InGe₁₁₁H₁₆Cl₈", "forms_relaxed_by_dft": 1, "bonded_neighbours_Å": {"In12": "Ge20 2.57, Ge6 2.61, Ge4 2.61, Ge22 2.65"}, "loewdin_charges_e": {"In12": 0.08, "mean of all atoms": 0.03}, "gap_eV": {"r²SCAN+rVV10": 0.0, "HSE06-D3(BJ)": 0.0}, "dipole_e_Å": -1.13, "positions_Å": "Ge4 9.16 3.34 25.47; Ge6 6.16 6.33 25.47; In12 7.03 4.21 24.23; Ge20 5.60 2.77 22.66; Ge22 8.45 5.62 22.50"}, {"state": "In in the third atomic layer (between the dimer rows)", "formula": "InGe₁₁₁H₁₆Cl₈", "forms_relaxed_by_dft": 1, "bonded_neighbours_Å": {"In20": "Ge9 2.56, Ge12 2.56, Ge26 2.61, Ge27 2.61"}, "loewdin_charges_e": {"In20": 0.09, "mean of all atoms": 0.03}, "gap_eV": {"r²SCAN+rVV10": 0.0, "HSE06-D3(BJ)": 0.0}, "dipole_e_Å": -1.17, "positions_Å": "Ge9 4.11 1.28 24.12; Ge12 7.20 4.37 24.12; In20 5.66 2.83 22.79; Ge26 7.10 1.39 21.15; Ge27 4.21 4.27 21.15"}, {"state": "In in the third atomic layer (under a dimer row)", "formula": "InGe₁₁₁H₁₆Cl₈", "forms_relaxed_by_dft": 1, "bonded_neighbours_Å": {"In22": "Ge30 2.57, Ge28 2.57, Ge14 2.59, Ge12 2.59"}, "loewdin_charges_e": {"In22": 0.03, "mean of all atoms": 0.03}, "gap_eV": {"r²SCAN+rVV10": 0.0, "HSE06-D3(BJ)": 0.0}, "dipole_e_Å": -1.22, "positions_Å": "Ge12 7.06 4.23 24.15; Ge14 9.91 7.08 24.14; In22 8.48 5.66 22.52; Ge28 9.95 4.19 21.00; Ge30 7.02 7.13 21.00"}, {"state": "In in the fourth atomic layer (between the dimer rows)", "formula": "InGe₁₁₁H₁₆Cl₈", "forms_relaxed_by_dft": 1, "bonded_neighbours_Å": {"In27": "Ge38 2.57, Ge35 2.57, Ge21 2.59, Ge20 2.59"}, "loewdin_charges_e": {"In27": 0.07, "mean of all atoms": 0.03}, "gap_eV": {"r²SCAN+rVV10": 0.0, "HSE06-D3(BJ)": 0.0}, "dipole_e_Å": -1.09, "positions_Å": "Ge20 5.71 2.77 22.80; Ge21 2.77 5.71 22.80; In27 4.24 4.24 21.25; Ge35 2.81 2.81 19.69; Ge38 5.68 5.68 19.69"}, {"state": "In in the fourth atomic layer (under a dimer row)", "formula": "InGe₁₁₁H₁₆Cl₈", "forms_relaxed_by_dft": 1, "bonded_neighbours_Å": {"In30": "Ge38 2.54, Ge40 2.54, Ge22 2.57, Ge24 2.57"}, "loewdin_charges_e": {"In30": 0.04, "mean of all atoms": 0.03}, "gap_eV": {"r²SCAN+rVV10": 0.0, "HSE06-D3(BJ)": 0.0}, "dipole_e_Å": -1.13, "positions_Å": "Ge22 8.56 5.58 22.56; Ge24 5.58 8.56 22.56; In30 7.07 7.07 21.08; Ge38 5.56 5.56 19.70; Ge40 8.58 8.58 19.70"}, {"state": "In in the sixth atomic layer", "formula": "InGe₁₁₁H₁₆Cl₈", "forms_relaxed_by_dft": 1, "bonded_neighbours_Å": {"In44": "Ge52 2.54, Ge54 2.56, Ge36 2.58, Ge38 2.58"}, "loewdin_charges_e": {"In44": 0.05, "mean of all atoms": 0.03}, "gap_eV": {"r²SCAN+rVV10": 0.0, "HSE06-D3(BJ)": 0.0}, "dipole_e_Å": -1.05, "positions_Å": "Ge36 8.51 2.73 19.84; Ge38 5.56 5.68 19.84; In44 7.05 4.22 18.33; Ge52 5.60 2.77 16.82; Ge54 8.55 5.72 16.89"}, {"state": "In in the ninth atomic layer", "formula": "InGe₁₁₁H₁₆Cl₈", "forms_relaxed_by_dft": 1, "bonded_neighbours_Å": {"In70": "Ge59 2.54, Ge62 2.55, Ge77 2.57, Ge76 2.57"}, "loewdin_charges_e": {"In70": 0.05, "mean of all atoms": 0.03}, "gap_eV": {"r²SCAN+rVV10": 0.0, "HSE06-D3(BJ)": 0.0}, "dipole_e_Å": -1.01, "positions_Å": "Ge59 4.18 4.18 15.54; Ge62 7.13 7.13 15.59; In70 5.67 5.67 14.11; Ge76 7.13 4.19 12.59; Ge77 4.19 7.13 12.59"}, {"state": "In in the top atomic layer, without that site's Cl", "formula": "InGe₁₁₁H₁₆Cl₇", "forms_relaxed_by_dft": 1, "bonded_neighbours_Å": {"In6": "Ge12 2.58, Ge13 2.58, Ge8 2.66"}, "loewdin_charges_e": {"In6": 0.35, "mean of all atoms": 0.03}, "gap_eV": {"r²SCAN+rVV10": 0.84, "HSE06-D3(BJ)": 1.2}, "band_edges_from_the_vacuum_eV": {"r²SCAN+rVV10": {"highest_filled": -5.9, "lowest_empty": -5.06}, "HSE06-D3(BJ)": {"highest_filled": -6.1, "lowest_empty": -4.9}}, "dipole_e_Å": -0.86, "positions_Å": "In6 6.24 6.24 25.28; Ge8 8.12 8.12 25.35; Ge12 7.16 4.20 23.99; Ge13 4.20 7.16 23.99"}, {"state": "Cl₂ in the gas", "formula": "Cl₂", "bonded_neighbours_Å": {"Cl1": "Cl2 1.99"}, "loewdin_charges_e": {"Cl1": 0.05, "mean of all atoms": 0.05}, "homo_lumo_gap_eV": {"r²SCAN+rVV10": 3.47, "HSE06-D3(BJ)": 4.75}}]}, "run_times": ["r²SCAN+rVV10 relaxation in our DFT code, with the learned potential PET-MAD choosing the steps, 8 runs (136 atoms): 375 to 3,040 s each on 32 vCPUs (AMD EPYC, Intel Xeon).", "r²SCAN+rVV10 single point in our DFT code, with a search for lower electronic states, 8 runs (136 atoms): 265 to 820 s each on 32 vCPUs (AMD EPYC, AMD EPYC 9755, Intel Xeon).", "r²SCAN+rVV10 relaxation in our DFT code, with the learned potential PET-MAD choosing the steps (135 atoms): 606 s on 16 vCPUs (Intel Xeon).", "r²SCAN+rVV10 single point in our DFT code, with a search for lower electronic states (135 atoms): 507 s on 16 vCPUs (AMD EPYC).", "r²SCAN+rVV10 relaxation of a molecule in our DFT code, with the learned potential PET-MAD choosing the steps (2 atoms): 25 s on 8 vCPUs (AMD EPYC).", "r²SCAN+rVV10 single point of a molecule in our DFT code, with a search for lower electronic states (2 atoms): 19 s on 8 vCPUs (AMD EPYC).", "rev-vdW-DF2 single point in our DFT code, with a search for lower electronic states, 8 runs (136 atoms): 146 to 524 s each on 32 vCPUs (AMD EPYC, AMD EPYC 9755, Intel Xeon).", "RPBE single point in our DFT code, with a search for lower electronic states, 8 runs (136 atoms): 142 to 474 s each on 32 vCPUs (AMD EPYC, Intel Xeon).", "HSE06-D3(BJ) single point in our DFT code, with a search for lower electronic states, 3 runs (136 atoms): 683 to 1,019 s each on 60 vCPUs (AMD EPYC, Intel Xeon).", "HSE06-D3(BJ) single point in our DFT code, with a search for lower electronic states, 6 runs (135 to 136 atoms): 39 to 45 s each on one H100.", "rev-vdW-DF2 single point in our DFT code, with a search for lower electronic states (135 atoms): 949 s on 16 vCPUs (Intel Xeon Platinum 8375C).", "RPBE single point in our DFT code, with a search for lower electronic states (135 atoms): 394 s on 16 vCPUs (Intel Xeon 6975P-C).", "rev-vdW-DF2 single point of a molecule in our DFT code, with a search for lower electronic states (2 atoms): 15 s on 8 vCPUs (Intel Xeon).", "RPBE single point of a molecule in our DFT code, with a search for lower electronic states (2 atoms): 8 s on 8 vCPUs (Intel Xeon).", "HSE06-D3(BJ) single point of a molecule in our DFT code, with a search for lower electronic states (2 atoms): 13 s on 8 vCPUs (Intel Xeon).", "ωB97M-V single point of a molecule in our DFT code, with a search for lower electronic states (2 atoms): 32 s on 8 vCPUs (Intel Xeon)."]}